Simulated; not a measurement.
{"formula": "CaCrH5", "space_group": "Pnma", "property": "relaxed structure and formation energy", "method": {"name": "r²SCAN", "program": "dft", "known_error": "On compounds other than oxides and halides in our tests, it missed measured formation enthalpies by 0.06 eV per atom and volumes by 1.6% on average. Its competing phases and elements may have used any of our builds. Put on one zero, their energies agreed within 0.13 meV per atom in nine of ten, but about one magnetic run in fifty ended in another state."}, "notes": ["A learned potential took the relaxation's first steps, and DFT finished it. No distortion of lower symmetry was looked for, except any that an order of spins or orbitals brings, so the crystal may be unstable against one.", "The hull is built from a list of measured and predicted phases of these elements, in the same method. Most of those were relaxed by a learned potential and then loosely by DFT, which in a few left the potential's cell as it was.", "In our tests the cohesive energies of 22 transition metals missed by 0.4 eV per atom on average, and a compound carries its elements' errors in proportion.", "The formation energy leaves out zero-point energy, which matters with so much hydrogen.", "A label such as H1 counts that element's sites, in the structure's order.", "The formation energy is relative to fcc Ca, antiferromagnetic bcc Cr and H₂ molecules.", "Our list of phases has no other structure of this formula, so none was compared.", "Its gap is called direct or indirect in the zone of the magnetic cell, which is twice as large as the crystal's primitive cell and folds its bands.", "r²SCAN can choose the wrong magnetic order, or give one to a crystal that really has none."], "caution": "Some of these results are doubtful; see the notes after them.", "structure": {"cell": {"a": 4.446, "b": 4.719, "c": 11.822}, "sites": [["Ca", "4c", 0.2366, 0.25, 0.0985], ["Cr", "4c", 0.221, 0.25, 0.8281], ["H", "4c", 0.4118, 0.25, 0.5924], ["H", "8d", 0.0004, 0.5201, 0.2523], ["H", "8d", 0.1928, 0.4988, 0.4258]], "relaxed_in": "r²SCAN", "before_relaxation": {"source": "a guess, made by putting other elements into another crystal's structure, and relaxing or resizing it with learned potentials", "space_group": "Pnma", "cell": {"a": 4.424, "b": 4.696, "c": 11.78}, "sites": [["Ca", "4c", 0.2326, 0.25, 0.0975], ["Cr", "4c", 0.2194, 0.25, 0.8261], ["H", "4c", 0.4196, 0.25, 0.5874], ["H", "8d", 0.0108, 0.5201, 0.252], ["H", "8d", 0.1895, 0.5013, 0.424]]}}, "values": {"formation_energy_eV_per_atom": -0.351, "energy_above_hull_meV_per_atom": 0, "cohesive_energy_eV_per_atom": 2.82, "band_gap_eV": 0.25, "gap_is_direct": true, "least_direct_gap_eV": 0.25, "density_g_per_cm3": 2.6, "volume_Å3_per_atom": 8.86, "magnetic_order": "antiferromagnetic", "kind_of_order_is_decided_in_this_method": true, "net_moment_μB_per_formula_unit": 0.0, "dimensions_of_bonding": 3, "is_polar": false, "nearest_neighbours_Å": {"Cr–H": 1.66, "Ca–H": 2.36}, "neighbours": {"Ca": "13 H at 2.36 to 2.70 Å", "Cr": "7 H at 1.66 to 1.88 Å", "H1": "1 Cr at 1.66 Å and 3 Ca (2 at 2.45 and 1 at 2.68 Å)", "H2": "2 Cr at 1.75 and 1.88 Å (106° apart) and 2 Ca at 2.46 and 2.47 Å", "H3": "1 Cr at 1.70 Å and 3 Ca (1 at 2.36, 1 at 2.38 and 1 at 2.70 Å)"}, "shortest_distances_of_other_pairs_Å": {"Cr–Cr": 2.89, "Ca–Cr": 3.2, "Ca–Ca": 3.93}, "lowest_mixture_of_other_formulas": [{"formula": "Ca2CrH6", "space_group": "Fm-3m", "share_of_atoms": 0.643, "formation_energy_eV_per_atom": -0.47, "structure_is_from": "Alexandria"}, {"formula": "CrH2", "space_group": "I4/mmm", "share_of_atoms": 0.214, "formation_energy_eV_per_atom": -0.004, "structure_is_from": "the Materials Project"}, {"formula": "H2", "share_of_atoms": 0.143}], "energy_above_that_mixture_meV_per_atom": -48}, "notes_on_the_results": {"notes": ["Through its 13 H, Ca shares faces with 2 Ca and 3 Cr, edges with 6 Ca and 4 Cr, and corners with 2 Ca. Through its 7 H, Cr shares faces with 3 Ca, and edges with 4 Ca and 2 Cr.", "The relaxed crystal is itself among the listed phases, one built by analogy with a form of CaAlH₅.", "Calculated moments can open a gap as narrow as this crystal's in one that is really a metal, as r²SCAN's do in TaSe₂, though a real gap may also be wider."]}, "run_times": {"relaxation_and_ground_state": ["The learned potential PET-OMat, first guess at the structure, which DFT may not use (28 atoms): 11 s on 4 vCPUs (AMD EPYC).", "r²SCAN single point (28 atoms, 36 k-points, spin-polarised): 17 s on 4 vCPUs (Intel Xeon).", "r²SCAN single point, 24 runs: from 5 s (28 atoms, 196 k-points, light settings) to 43 s (56 atoms, 112 k-points, spin-polarised, light settings) on 16 vCPUs, summing to 7.7 min.", "r²SCAN relaxation, 3 runs: from 12 s (28 atoms, 168 k-points, 9 steps) to 88 s (56 atoms, 192 k-points, spin-polarised, 5 steps) on 16 vCPUs (AMD EPYC), summing to 1.9 min.", "r²SCAN single point with band energies, 2 runs (56 atoms, 192 k-points, spin-polarised): 49 s (bands at 23 k-points) and 63 s (bands at 100 k-points) on 16 vCPUs (AMD EPYC).", "Together these used 3.1 vCPU-hours."]}}